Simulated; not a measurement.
{"formula": "RbMn3O6", "space_group": "C2/m", "property": "relaxed structure and formation energy", "method": {"name": "r²SCAN+U (U = 1.7 eV on Mn)", "program": "dft", "known_error": "On oxides and halides with a U in our tests, it missed measured formation enthalpies by 0.03 eV per atom and volumes by 1% on average. Its competing phases and elements may have used any of our builds. Put on one zero, their energies agreed within 0.13 meV per atom in nine of ten, but about one magnetic run in fifty ended in another state."}, "notes": ["A learned potential took the relaxation's first steps, and DFT finished it. No distortion of lower symmetry was looked for, except any that an order of spins or orbitals brings, so the crystal may be unstable against one.", "The hull is built from a list of measured and predicted phases of these elements, in the same method. Most of those were relaxed by a learned potential and then loosely by DFT, which in a few left the potential's cell as it was.", "The energies of the metals with a U, and of O₂, F₂ and Cl₂, each have a shift that is fitted to measured formation enthalpies.", "A label such as Mn1 counts that element's sites, in the structure's order.", "The formation energy is relative to bcc Rb, Mn's fitted energy and O₂'s fitted energy.", "Its gap is called direct or indirect in the zone of the magnetic cell, which is twice as large as the crystal's primitive cell and folds its bands.", "In our tests on oxides, the gap in r²SCAN with a U missed measured ones by 0.5 eV on average, and was about as often too wide as too narrow.", "r²SCAN+U can choose the wrong magnetic order, or give one to a crystal that really has none."], "caution": "Some of these results are doubtful; see the notes after them.", "values": {"formation_energy_eV_per_atom": -1.97, "energy_above_hull_meV_per_atom": 0, "band_gap_eV": 1.28, "gap_is_direct": false, "least_direct_gap_eV": 1.39, "density_g_per_cm3": 3.86, "volume_Å3_per_atom": 14.91, "magnetic_order": "antiferromagnetic", "kind_of_order_is_decided_in_this_method": true, "net_moment_μB_per_formula_unit": 0.0, "dimensions_of_bonding": 3, "is_polar": false, "nearest_neighbours_Å": {"Mn–O": 1.88, "Rb–O": 2.88}, "neighbours": {"Rb": "6 O (2 at 2.88 and 4 at 2.91 Å)", "Mn1": "6 O (4 at 1.94 and 2 at 2.16 Å) [MnO₆ octahedron, uneven bonds, angles 81 to 99°]", "Mn2": "6 O (2 at 1.88 and 4 at 1.93 Å) [MnO₆ octahedron, angles 80 to 98°]", "O1": "3 Mn (2 at 1.88 and 1 at 2.16 Å, the nearest two 97° apart) and 1 Rb at 2.88 Å", "O2": "3 Mn (2 at 1.93 and 1 at 1.94 Å) and 1 Rb at 2.91 Å"}, "shortest_distances_of_other_pairs_Å": {"Mn–Mn": 2.83, "Rb–Mn": 3.73}, "lowest_mixture_of_other_formulas": [{"formula": "RbMn2O4", "space_group": "Pmmn", "share_of_atoms": 0.525, "formation_energy_eV_per_atom": -1.985, "structure_is_by_analogy": true}, {"formula": "RbMn6O12", "space_group": "P-1", "share_of_atoms": 0.475, "formation_energy_eV_per_atom": -1.944, "structure_is_from": "the Materials Project"}], "energy_above_that_mixture_meV_per_atom": -4}, "structure": {"cell": {"a": 5.135, "b": 8.564, "c": 7.071, "beta": 106.46}, "sites": [["Rb", "2a", 0, 0, 0], ["Mn", "2d", 0, 0.5, 0.5], ["Mn", "4h", 0, 0.1651, 0.5], ["O", "4i", 0.1907, 0, 0.6538], ["O", "8j", 0.2278, 0.3316, 0.6403]], "relaxed_in": "r²SCAN+U (U = 1.7 eV on Mn)", "before_relaxation": {"source": "a calculated one, made by putting other elements into a structure from the Materials Project or the Crystallography Open Database and relaxing it with the learned potential PET-OMat", "space_group": "C2/m", "cell": {"a": 5.24, "b": 8.72, "c": 7.143, "beta": 106.22}, "sites": [["Rb", "2a", 0, 0, 0], ["Mn", "2d", 0, 0.5, 0.5], ["Mn", "4h", 0, 0.1649, 0.5], ["O", "4i", 0.1883, 0, 0.6544], ["O", "8j", 0.2257, 0.3326, 0.64]]}}, "notes_on_the_results": {"notes": ["Through its 6 O, each Mn shares edges with 6 Mn. That count leaves out Rb.", "Another structure of this formula, one built by analogy in space group C2, lies 4 meV per atom above the crystal, which counts as a tie, and has nearly the same volume.", "Occupations of the d shells' natural orbitals, out of 1 for each spin, with U = 1.7 eV on Mn: Mn1, majority 1.00, 0.99 × 2, 0.98, 0.47 and minority 0.24, 0.17, 0.08, 0.06 × 2; Mn2, majority 0.99 × 3, 0.50 × 2 and minority 0.33, 0.32, 0.13, 0.12, 0.11.", "The electrons with a U may settle in several states, and this is the lowest that a search found in this cell."]}, "run_times": {"relaxation_and_ground_state": ["r²SCAN+U single point, 17 runs (spin-polarised): from 10 s (20 atoms, 24 k-points, light settings) to 33 s (20 atoms, 36 k-points, light settings) on 4 vCPUs, summing to 5.3 min.", "r²SCAN+U single point, 11 runs (spin-polarised): from 9 s (20 atoms, 40 k-points, light settings) to 59 s (20 atoms, 180 k-points) on 16 vCPUs, summing to 3.4 min.", "r²SCAN+U search for the lowest filling of the orbitals, 2 runs (spin-polarised, light settings): 8 s (20 atoms, 9 k-points) and 14 s (10 atoms, 18 k-points) on 4 vCPUs (AMD EPYC).", "r²SCAN+U relaxation, 5 runs (spin-polarised): from 9 s (10 atoms, 63 k-points, 8 steps) to 31 s (20 atoms, 36 k-points, 8 steps) on 16 vCPUs, summing to 81 s.", "r²SCAN+U single point with band energies, 2 runs (20 atoms, 180 k-points, spin-polarised): 29 s (bands at 42 k-points) and 39 s (bands at 82 k-points) on 16 vCPUs (Intel Xeon).", "Together these used 1.9 vCPU-hours."]}}